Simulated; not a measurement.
{"formula": "YbRh2", "space_group": "Fd-3m", "property": "Bader charges", "method": {"name": "r²SCAN, with Bader's analysis of the density", "program": "our DFT code", "known_error": "In our tests on over 100 crystals, our DFT code's and VASP's mean charges of an element differed by 0.01 e in the median, and by about 0.3 e at most, in perchlorates, where our DFT code's match a calculation with all the electrons."}, "notes": ["A Bader charge is not an oxidation state: in a salt it's usually smaller, and in an alloy it also counts how the atoms share the space.", "Our own script averages the atoms' charges, and gives any maximum of the density on a bond between two like atoms of a non-metal or metalloid to those atoms.", "Electrons between the atoms, as in an electride, count as an atom's unless the density has a maximum there.", "The values leave out spin–orbit coupling.", "The remaining notes are on the crystal's structure and ground state.", "r²SCAN binds trivalent Yb too weakly, by about 0.6 eV for each Yb atom beyond its usual error, and divalent YbCl₂ by 0.4, in our tests against measurement. It also puts Yb's filled 4f levels too high, which narrows the gap of a compound of divalent Yb or closes it.", "r²SCAN can give a metal moments that are too large, or that the real one lacks, and can choose the wrong order."], "values": {"mean_charges_e": {"Yb": 1.44, "Rh": -0.72}, "mean_basin_volumes_Å3": {"Yb": 14.8, "Rh": 18.6}}, "structure": {"origin_choice": 2, "cell": {"a": 7.462}, "sites": [["Yb", "8a", 0.125, 0.125, 0.125], ["Rh", "16d", 0.5, 0.5, 0.5]], "relaxed_in": "r²SCAN", "starting_structure": "a measured one from the Crystallography Open Database"}, "ground_state": {"method": "r²SCAN", "program": "our DFT code", "energy_above_hull_meV_per_atom": 0, "magnetic_order": "antiferromagnetic"}, "repeats": [{"of": "Bader's analysis", "report": ["VASP has no result, since this run didn't finish."]}], "run_times": {"this_property": ["Our DFT code, r²SCAN single point with Bader charges (12 atoms, 490 k-points, spin-polarised): 65 s on 16 vCPUs (AMD EPYC)."]}}